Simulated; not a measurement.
{"formula": "CaPdF6", "space_group": "R-3", "property": "band gap under pressure", "method": {"name": "r²SCAN, from cells of slightly less and more volume with the shape and atoms relaxed, at 0 K", "program": "dft", "known_error": "In our tests of r²SCAN on nine mostly stiff crystals without moments, the gap's dE/d ln V was on average 1.0 eV from the measured one and its dE/dP 7 meV per GPa, though a soft crystal's error per GPa can be many times that."}, "notes": ["The remaining notes are on the crystal's structure and ground state.", "In our tests on compounds of Rh, Ir, Pd, Pt or Au with oxygen or a halogen, the gap in r²SCAN was typically 30 to 50% narrower than HSE06's, which may itself be too wide."], "caution": "Some of these results are doubtful; see the notes after them.", "values": {"gap_slope_with_pressure_meV_per_GPa": -10.9, "gap_slope_with_log_volume_eV": 0.21, "least_direct_gap_slope_with_log_volume_eV": -0.27, "hydrostatic_bulk_modulus_GPa": 19.5}, "structure": {"cell": {"a": 5.187, "c": 14.651}, "sites": [["Ca", "3a", 0, 0, 0], ["Pd", "3b", 0, 0, 0.5], ["F", "18f", 0.0375, 0.3656, 0.2433]], "relaxed_in": "r²SCAN", "starting_structure": "a measured one from the Crystallography Open Database"}, "ground_state": {"method": "r²SCAN", "program": "dft", "energy_above_hull_meV_per_atom": 0, "band_gap_eV": 2.7, "magnetic_order": "none"}, "notes_on_the_results": {"notes": ["With 2% less and more volume (steps of 0.02 in ln V), and the shape and atoms relaxed, the pressure changes by +0.44 and −0.34 GPa, which is a bulk modulus of 19.5 GPa. Each 1% of volume changes a by 0.52% and c by −0.03%.", "The r²SCAN gap changes by −7 meV when squeezed and by +2 meV when stretched, so dE/d ln V is 0.21 eV and dE/dP is −10.9 meV per GPa. The two sides differ, so that slope is rough.", "The least direct gap changes by +5 meV when squeezed and by −5 meV when stretched, so its dE/d ln V is −0.27 eV and its dE/dP is 13.7 meV per GPa.", "A slope of under 1 eV in the volume is within the method's error, so even its sign is unsure."]}, "run_times": {"this_property": ["r²SCAN relaxation in a fixed cell, 7 runs (8 atoms, 7×7×7 k-mesh): from 3 s (1 step) to 17 s (4 steps) on 16 vCPUs (AMD EPYC), summing to 57 s.", "r²SCAN single point with band energies, 3 runs (8 atoms, 98 k-points, bands at 52 k-points): 4 s each on 4 vCPUs (AMD EPYC), summing to 12 s.", "Together these used 16 vCPU-minutes."]}}